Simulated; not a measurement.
{"formula": "YMo2Al4", "space_group": "I4/mmm", "property": "optical response and colour of a metal", "method": {"name": "r²SCAN", "program": "dft", "known_error": "In our tests on 21 metals, its reflectance near 633 nm missed the measured one by 4 percentage points in the median, but by 19 to 28 in copper, TiN and AuAl₂, and in an earlier test by 38 in VN."}, "notes": ["The spectrum is that of independent particles, without local fields or spin–orbit coupling. The free electrons' damping isn't calculated, but taken as 0.1 eV. The transitions between bands are smeared by 0.1 eV, and their lifetimes, which would smooth peaks and dips, are left out.", "A reflectance is a flat surface's at normal incidence, and the colour is that of its mirror reflection in daylight. They and ε are means over polarisations. The film is free-standing and has that mean ε, and the sunlight is AM1.5G. The sphere is far smaller than the wavelength, and a value for a range is a mean over photon energy.", "The lowest plasmon is taken as the first energy at which ε₁ rises through zero with an ε₂ under 2, or under 5 if that zero is sharp. The strongest peak of energy loss can lie far higher. Over 8 eV ε₁ often grazes zero, so the plasmon can be many eV wide, and another zero could have counted. Its energy hasn't been tested against measurement."], "values": {"unscreened_plasma_energy_of_free_electrons_eV": 3.59, "least_unscreened_plasma_energy_over_polarisations_eV": 3.39, "polarisation_of_plasmon_and_onset": "none, as they are those of the mean ε", "lowest_plasmon_eV": 16.96, "interband_onset_eV": null, "reflectance_percent": {"450 nm": 46, "550 nm": 46, "633 nm": 53, "650 nm": 54}, "permittivity_at_633_nm": {"ε1": 0.19, "ε2": 18}, "interband_ε2": {"0.5 eV": 49, "0.75 eV": 41, "1 eV": 29, "1.25 eV": 24, "1.5 eV": 21, "2 eV": 17, "3 eV": 13, "5 eV": 13}, "colour_CIELAB": {"L*": 75, "a*": 4, "b*": 2, "C*": 5}, "sunlight_absorbed_by_an_opaque_piece_percent": 46, "daylight_through_a_10_nm_film_percent": 29, "width_of_hyperbolic_range_eV": 0.0, "absorption_of_a_small_sphere_in_water_um2_per_um3": {"400 to 700 nm": 15, "700 to 1350 nm": 5.7}, "mean_interband_ε2_from_800_to_2500_nm": 32}, "structure": {"cell": {"a": 6.717, "c": 5.337}, "sites": [["Y", "2a", 0, 0, 0], ["Mo", "4d", 0, 0.5, 0.25], ["Al", "8h", 0.306, 0.306, 0]], "relaxed_in": "r²SCAN", "starting_structure": "a calculated one, made by putting other elements into a structure from the Materials Project or the Crystallography Open Database and relaxing it with the learned potential PET-OMat"}, "ground_state": {"method": "r²SCAN", "program": "dft", "energy_above_hull_meV_per_atom": 9, "magnetic_order": "none"}, "notes_on_the_results": {"notes": ["The free electrons' plasma energy is 3.59 eV (3.7 across c and 3.4 along c). The mean ε₁ first rises through zero at 1.29 eV, but with an ε₂ of 23 that is too damped to count as a plasmon. The lowest zero that is sharp, or has little loss, is the plasmon at 16.96 eV.", "Up to 8 eV, the mean ε₂ of the transitions between bands has a local peak of 15 at 3.8 eV. It is already over 1 at 0.3 eV, the lowest energy that is looked at, so no onset is given. A clear window, in which it stays under 1 just above the plasmon, is looked for only where the plasmon lies under 5 eV.", "At 633 nm, by axis, ε is −3.2 + 19i across c and 7.0 + 18i along c. Depending on the polarisation, it reflects 56% across c and 47% along c, a contrast of 9 points.", "The absorption of a small sphere of it in water has no strong, clear peak between 0.5 and 5 eV, but rises to 41 μm² per μm³ by 5 eV. The sphere's plasmon needs ε₁ near −3.5 and a small ε₂.", "From 0.71 eV to 1.43 eV, ε₁ is negative for one polarisation and positive for another, and that is the widest of several such stretches. But to count as hyperbolic it has to be larger in size than ε₂ in both, and no such range is 0.05 eV wide. Within that stretch it comes nearest at 1.01 eV, where ε is −13 + 32i across c and 11 + 25i along c."]}, "run_times": {"this_property": ["r²SCAN single point with independent-particle optics (7 atoms, 8×8×8 k-mesh, 79 bands, k·p interpolation between the k-points): 48 s on 4 vCPUs (AMD EPYC)."]}}